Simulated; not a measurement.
{"formula": "Sr2Mn2P2N", "space_group": "C2/m", "property": "magnetic ordering temperature, exchange couplings and magnons", "method": {"name": "r²SCAN linear response, with a classical Monte Carlo", "program": "The DFT code and UppASD 6.0.2"}, "notes": ["The spins are turned slightly, with all the electrons free to relax, and the energy is mapped on E = −Σ J e·e over pairs of unit vectors, so a positive J favours parallel spins.", "The Curie–Weiss temperature is much rougher than an ordering temperature, and can have the wrong sign where couplings compete.", "A coupling's neighbours are the number of such pairs that an atom of its first site has, on average.", "The remaining notes are on the crystal's structure and ground state.", "r²SCAN can give a metal moments that are too large, or that the real one lacks, and can choose the wrong order."], "caution": "Some of these results are doubtful; see the notes after them.", "values": {"neel_temperature_K": 650, "mean_field_temperature_K": 1190, "curie_weiss_temperature_K": -909, "model_keeps_the_order": true, "magnon_bandwidth_meV": 186, "fastest_magnon_speed_km_per_s": 56, "slowest_magnon_speed_km_per_s": 29, "mean_spins_with_what_they_induce_μB": {"Mn": 3.59}, "chief_couplings": [{"pair": "Mn–Mn", "distance_Å": 2.94, "neighbours": 2, "spins": "opposed", "J_meV": -115.0}, {"pair": "Mn–Mn", "distance_Å": 3.77, "neighbours": 1, "spins": "opposed", "J_meV": -51.6}, {"pair": "Mn–Mn", "distance_Å": 3.86, "neighbours": 2, "spins": "parallel", "J_meV": 0.1}, {"pair": "Mn–Mn", "distance_Å": 5.4, "neighbours": 2, "spins": "opposed", "J_meV": -4.5}, {"pair": "Mn–Mn", "distance_Å": 6.51, "neighbours": 1, "spins": "parallel", "J_meV": 32.5}, {"pair": "Mn–Mn", "distance_Å": 6.62, "neighbours": 4, "spins": "opposed", "J_meV": 6.9}, {"pair": "Mn–Mn", "distance_Å": 7.57, "neighbours": 2, "spins": "parallel", "J_meV": 8.2}]}, "structure": {"cell": {"a": 11.434, "b": 3.862, "c": 7.154, "beta": 122.39}, "sites": [["Sr", "4i", 0.4446, 0, 0.6989], ["Mn", "4i", 0.1843, 0, 0.0707], ["P", "4i", 0.1864, 0, 0.7317], ["N", "2a", 0, 0, 0]], "relaxed_in": "r²SCAN", "starting_structure": "a calculated one from the Alexandria database"}, "ground_state": {"method": "r²SCAN", "program": "dft", "energy_above_hull_meV_per_atom": 0, "magnetic_order": "antiferromagnetic"}, "notes_on_the_results": {"notes": ["In this calculation it is a metal.", "All of one atom's couplings add up to: Mn +307 meV. In such a sum each counts as positive where it favours this order. The model fades them out between 12 and 24 Å, and each sum is of the faded ones, though the chief couplings are given whole. In the model, parallel spins lie 271 meV per spin above this order, with the structure held.", "In the model this order is stable against every small turn, so no spiral, canting or other order lies lower.", "The magnons are from linear spin-wave theory without anisotropy. The higher magnons would be broadened by the electrons' spin flips.", "The response is on a k-mesh of 400 points, with a smearing of 0.1 eV.", "A metal's distant couplings converge slowly. In our test on 142 metals of up to 16 atoms, by the force theorem, a k-mesh 1.5 times as fine, with the couplings faded out by 36 Å, changed the mean-field temperature by a median 1%. It changed those stiffnesses and magnon speeds that we would give as values by a median 3%, and one in ten by over 14%, and it reversed the order's stability against small turns in 9 of the metals."]}, "run_times": {"this_property": ["r²SCAN single point (14 atoms, 80 k-points, spin-polarised, light settings): 5 s on 16 vCPUs (AMD EPYC).", "r²SCAN single point with exchange couplings (14 atoms, 400 k-points, spin-polarised): 5.8 min on 16 vCPUs (Intel Xeon).", "UppASD, classical Heisenberg Monte Carlo temperature scan with the model's ground state and spin waves (4 spins and 1,698 couplings per cell, supercells of some thousands of spins): 12 min on 2 vCPUs (AMD EPYC).", "Together these used 2.0 vCPU-hours."]}}